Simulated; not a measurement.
{"subject": "Segregation of Ni in place of W to the (211) twin boundary of WSi2 (C11b)", "series": ["Guests in place of W at the (211) twin boundary of WSi2 (C11b), in which the guest changes", "Ni in place of W at the grain boundaries of WSi2 (C11b), in which the boundary changes"], "method": "Plane-wave PAW r²SCAN, at a cutoff of 480 eV, with no spin–orbit coupling, zero-point energy or entropy. The periodic cell has 162 sites and one guest for every 0.85 nm² of the boundary, 8.4 Å from its images. Its size is fixed, and its second boundary, whose atoms are held, is 12.9 Å away. The learned potential PET-MAD proposed forms at the boundary from 29 starts. r²SCAN relaxed 3 of those forms, mostly the likeliest to be lowest. The perfect crystal, in a cell of 81 sites, was searched likewise. Throughout, the perfect crystal included, the guest replaces one W atom. It may prefer another sort of site, which isn't compared here. A guest beside a vacancy wasn't tried, and a large one may lie lower there. Relaxations ran to 0.015 eV/Å, looser than the program's default, on 4 k-points with a Gaussian smearing of 0.25 eV. Each energy is a single point on 27 k-points, at a smearing of 0.15 eV, with a search for lower electronic states, extrapolated to no smearing. In those the program solves a few k-points and interpolates to the rest, which isn't its default, and the search's trials take a coarser mesh. The other cells' meshes are about as dense. The other methods are such single points on r²SCAN's lowest structures, scaled to their own volume of WSi2: PBEsol (360 eV, lengths × 0.9988) and RPBE (360 eV, lengths × 1.011). Neighbours are an element's atoms up to 1.25 times as far as its nearest. A segregation energy is a form's energy less that of the guest's lowest form in the perfect crystal, so a negative one means that the boundary binds it. The perfect crystal's lowest form was also relaxed in r²SCAN in a cell of 432 sites. That changes its lowest energy by +0.01 eV in r²SCAN, +0.02 eV in PBEsol and +0.01 eV in RPBE, and the segregation energies count from there. Whether the guest would dissolve or precipitate isn't tested.", "known_errors": "In our tests on 6 cases in conducting compounds, twice the area moved the lowest segregation energy by 0.03 eV on average (3% of the mean size, and at most 0.05 eV), and the change in the work of separation by 0.02 eV on average (2% of the mean size, and at most 0.03 eV). Harder searches on other potentials found a form over 0.05 eV lower, in the bulk or at the boundary, in 1 of 20 random cases, and on the faces in 1 of 20. The wider cells were of NiAl, RuAl and TiN, the searches were in those, ZrN and TaN, and neither had a silicide or an antisite. In MoSi2 and WSi2 a defect's energy can converge slowly with the cell's size. So a weak binding's sign may differ at a lower coverage. ", "lab_check": "Too few measurements could be compared to pass or fail our segregation energies in conducting compounds. Against the only one, a loosely measured free energy in NiAl, r²SCAN bound the guest too strongly, by 438% of the measured size.", "clean_boundary": {"method": "r²SCAN", "crystal": "C11b", "disorientation_deg": 42.16, "energy_J_m2": 1.596, "excess_volume_A": 0.22, "work_of_separation_J_m2": 3.33, "roomiest_hole_radius_A": 2.23, "roomiest_hole_radius_in_the_bulk_A": 1.74, "repeat_in_coincidence_cells": 1, "found_by": "A search of 1,173 trials on interatomic potentials, ranked by the learned PET-MAD, varied the grains' slide, the boundary's number of atoms and its repeat, at the crystal's composition. r²SCAN relaxed the lowest candidates, and this is the lowest of those that ended soundly, or the simplest that ties with it."}, "in_the_perfect_crystal": [{"form": "in place of W", "r²SCAN": {"site_without_the_guest": {"neighbours": "10 Si at a mean 2.61 Å and 4 W at a mean 3.21 Å", "Voronoi_volume_A3": 13.4}, "guest_to_neighbours_A": {"Si": [2.58, 2.58, 2.58, 2.58, 2.58, 2.58, 2.58, 2.58, 2.62, 2.62], "W": [3.24, 3.24, 3.24, 3.24]}, "guest_Voronoi_volume_A3": 13.0, "largest_move_of_the_host_A": 0.04, "guest_Bader_charge_e": -0.12}}], "at_the_boundary": [{"form": "in place of W, 1.6 Å from the plane", "such_places_per_nm2": 7.02, "r²SCAN": {"site_without_the_guest": {"neighbours": "9 Si at a mean 2.59 Å and 4 W at a mean 3.21 Å", "Voronoi_volume_A3": 14.1}, "guest_to_neighbours_A": {"Si": [2.37, 2.39, 2.47, 2.5, 2.58, 2.59, 2.59, 2.65], "W": [2.99, 3.07, 3.35, 3.63]}, "guest_Voronoi_volume_A3": 13.8, "largest_move_of_the_host_A": 0.53, "guest_Bader_charge_e": -0.28, "segregation_energy_eV": -0.87}}, {"form": "in place of W, 3.0 Å from the plane (the tightest site)", "such_places_per_nm2": 7.02, "r²SCAN": {"site_without_the_guest": {"neighbours": "9 Si at a mean 2.59 Å and 4 W at a mean 3.22 Å", "Voronoi_volume_A3": 13.8}, "guest_off_that_site_A": 0.34, "guest_to_neighbours_A": {"Si": [2.34, 2.36, 2.48, 2.55, 2.57, 2.58, 2.62, 2.63, 2.66], "W": [2.96, 2.98, 3.5, 3.64]}, "guest_Voronoi_volume_A3": 12.9, "largest_move_of_the_host_A": 0.31, "guest_Bader_charge_e": -0.3, "segregation_energy_eV": -0.66}}, {"form": "in place of W, on the plane (the roomiest site)", "such_places_per_nm2": 3.51, "r²SCAN": {"site_without_the_guest": {"neighbours": "10 Si at a mean 2.65 Å and 4 W at a mean 3.30 Å", "Voronoi_volume_A3": 14.5}, "guest_off_that_site_A": 0.48, "guest_to_neighbours_A": {"Si": [2.34, 2.38, 2.44, 2.45, 2.49, 2.57, 2.72, 2.93], "W": [2.86, 3.35]}, "guest_Voronoi_volume_A3": 13.7, "largest_move_of_the_host_A": 0.29, "guest_Bader_charge_e": -0.25, "segregation_energy_eV": -0.43}}], "lowest_form": {"segregation_energy_eV": {"r²SCAN": -0.87, "PBEsol": -0.78, "RPBE": -0.74}, "agreement": "The methods agree on the sign. In r²SCAN, PBEsol and RPBE the boundary binds the guest. They span 0.13 eV, or 15% of the largest."}, "cohesion": {"method": "The cell is parted at the weakest cut that was found for the clean boundary (others may be as weak) by 13 Å of vacuum, with a dipole correction, and relaxed. The change in the work of separation is the guest's energy on the faces less that in its lowest form at the boundary (Rice and Wang's measure), so a positive one strengthens it and a negative one embrittles it. This is ideal brittle parting, with no plasticity, and it matters only as far as the guest gathers there. r²SCAN relaxed 2 of the potential's forms on the faces.", "lab_check": "Too few measurements could be compared to pass or fail our changes to cohesion in conducting compounds. r²SCAN had the right sign for 0 of 2 guests that mechanical tests find to strengthen NiAl's boundaries, or for 2 of 2 with the guest left where the cut finds it. No other compound was checked.", "with_the_guest_in_its_lowest_form_on_or_just_under_either_face": {"form": "in place of W, 0.8 Å beneath the outermost plane of a face that ends in Si, though open to the vacuum", "r²SCAN": {"site_without_the_guest": {"neighbours": "7 Si at a mean 2.55 Å and 2 W at a mean 3.13 Å"}, "guest_to_neighbours_A": {"Si": [2.3, 2.3, 2.43, 2.5, 2.52, 2.56, 2.6], "W": [2.85, 3.1]}, "largest_move_of_the_host_A": 0.16, "guest_Bader_charge_e": -0.44, "change_in_work_function_eV": -0.02, "segregation_energy_eV": -2.7}, "change_in_work_of_separation_eV_per_guest": {"r²SCAN": -1.83, "PBEsol": -1.78, "RPBE": -1.57}, "at_this_coverage": {"r²SCAN": {"J_m2": -0.34, "percent_of_the_clean_work": -10.3}}, "agreement": "The methods agree on the sign. In r²SCAN, PBEsol and RPBE it lowers the work of separation of the boundary. They span 0.26 eV, or 14% of the largest."}, "with_the_guest_left_where_that_cut_finds_it": "the same form"}, "structure": {"about": "The lowest form at the boundary, relaxed in r²SCAN, in Å, from the guest outwards. The boundary is normal to z.", "cell": [[9.336, 3.967, 0.0], [-2.873, 7.935, 0.0], [0.0, 0.0, 25.862]], "atoms": "Ni 0.00 0.00 0.00; Si 0.66 0.85 -2.11; Si 0.68 -1.65 -1.59; Si -1.05 1.51 1.65; Si 2.06 1.27 0.61; Si -2.19 -1.36 -0.16; Si -2.26 1.12 -0.60; Si -0.09 2.58 -0.21; Si -0.04 -2.58 0.61; W -1.50 -0.52 -2.53; W 2.82 -0.27 -1.18; Si 1.93 -1.15 2.28; W -0.12 -0.04 3.35; W -3.13 0.19 1.84; Si 2.03 1.39 2.97; Si -1.52 2.02 -3.03; Si -0.13 -2.62 2.96; Si 2.84 2.29 -1.61; Si 2.75 -2.81 -0.62; Si -1.51 -3.09 -2.05; W 1.36 -0.80 -3.97; W 0.64 3.42 -2.52; Si -3.23 -2.31 1.79; W 2.07 3.89 0.23; W 0.65 -4.23 -1.14; W -4.37 -0.27 -1.15; W 4.15 0.13 1.82; Si -0.14 2.55 3.75; W -0.87 4.11 1.80; W -2.23 -4.00 0.24; Si -2.28 -1.39 3.79; Si -3.29 2.90 1.86; Si -2.31 1.15 4.22; Si 1.37 1.77 -4.43; Si -0.80 0.34 -4.90; Si 3.51 0.60 -3.47; Si 4.02 -2.37 1.77; Si -0.79 -2.19 -4.42; Si 1.35 -3.37 -3.45; Si 3.52 -1.95 -3.03; Si -3.67 0.60 -3.46; Si 4.93 1.14 -0.64; Si -3.66 -1.94 -3.02; Si 3.88 2.87 1.80; Si 4.95 -1.40 -0.19; Si -4.36 2.30 -1.61; Si -5.10 1.36 0.59; W 2.76 -0.29 4.71; Si 0.62 -1.69 5.23; W 2.03 3.93 3.39; W -2.29 -4.00 3.37; Si 0.60 0.86 5.65; Si 2.74 -2.85 4.25; Si 2.80 4.83 -2.05; Si -5.14 1.35 3.02; W -0.79 2.91 -5.36; W 3.51 3.17 -3.96; W -2.95 -1.05 -5.35; W -0.80 -4.76 -3.96; W -3.66 -4.50 -2.54; Si 2.78 2.29 5.22; W -1.54 -0.53 6.13; Si 4.93 -1.42 3.80; W 0.62 -4.23 4.74; W -4.42 -0.27 4.76; Si 4.88 1.13 4.24; Si 2.07 0.09 -6.29; Si -1.56 -3.10 5.66; Si 1.36 4.31 -4.90; Si 2.08 -2.45 -5.86; Si -2.95 1.52 -5.86; Si -2.95 -3.62 -4.89; W 4.24 -1.06 -5.36; W -0.08 -1.32 -6.79; W 0.61 3.43 6.14; Si -1.54 2.03 6.62; Si -4.40 2.30 5.22; Si -0.08 1.25 -7.27; Si -0.09 -3.88 -6.29; Si 4.24 1.52 -5.86; Si -5.82 1.77 -4.43; W 2.07 2.64 -6.79; W 1.33 -0.79 7.56; Si 3.49 -1.94 6.63; Si -3.69 -1.94 6.63; Si 3.48 0.60 7.08; Si 1.32 -3.37 7.06; Si 2.76 4.83 5.67; Si -3.70 0.60 7.07; Si -2.26 -0.18 -7.70; Si -2.23 -2.72 -7.27; Si -5.11 0.09 -6.29; Si 1.33 1.77 8.03; Si -0.82 -2.19 8.03; W -3.71 -4.49 6.15; Si -0.82 0.34 8.49; Si -0.11 3.78 -7.71; W 2.78 -1.58 -8.17; W -2.25 2.39 -8.17; W -2.24 -5.29 -6.79; W 3.48 3.17 7.56; W -0.83 -4.76 7.56; Si 4.92 -0.18 -7.71; Si 0.64 -0.45 -9.14; Si 2.08 5.22 -7.27; Si 2.82 0.98 -8.69; Si 0.66 -2.99 -8.68; W -4.41 -1.58 -8.17; W -0.82 2.91 8.96; W -2.97 -1.06 8.96; Si 1.33 4.31 8.49; Si -2.98 -3.62 8.49; Si -4.36 0.98 -8.68; W 0.64 2.15 -9.56; W -1.51 -1.81 -9.56; W 4.21 -1.06 8.96; Si 2.06 -2.45 9.46; Si -2.97 1.52 9.46; Si -1.54 0.77 -9.92; Si -5.85 1.77 8.03; Si 2.05 0.09 9.89; Si 2.79 3.52 -9.14; Si -1.51 -4.41 -9.14; Si 4.22 1.51 9.46; W -0.10 -1.32 10.38; Si -0.11 -3.88 9.89; W 2.05 2.64 10.39; Si -0.09 1.25 10.87; Si 0.61 4.73 -9.92; Si -3.70 -3.20 -9.92; Si -5.13 0.09 9.89; Si 1.60 0.49 -11.13; W 5.67 -1.81 -9.56; W 1.43 -2.01 -11.13; Si -2.24 -2.72 10.87; Si -2.27 -0.18 11.30; Si -1.19 3.19 -11.13; Si -3.35 -0.78 -11.13; Si -0.55 -3.48 -11.13; Si 3.83 -0.78 -11.13; W 3.58 1.96 -11.13; W -3.60 1.96 -11.13; W -2.25 -5.29 10.39; Si -0.12 3.78 11.30; W 2.76 -1.58 11.77; W -2.26 2.39 11.77; Si 2.06 5.22 10.87; Si 4.91 -0.18 11.30; Si -1.54 0.77 -12.35; Si 3.76 4.46 -11.13; Si 2.81 0.98 12.28; Si 0.66 -2.99 12.28; W -4.42 -1.58 11.77; Si 0.64 -0.45 12.74; W 0.64 2.15 -12.70; W -1.51 -1.81 -12.70; Si -4.37 0.98 12.28; Si 0.61 4.73 -12.35; Si -3.70 -3.20 -12.35; Si 2.79 3.52 12.74; Si -1.51 -4.41 12.74; W 5.67 -1.81 -12.70"}, "run_times": ["relaxations with the learned potential PET-MAD, which propose the guest's sites, 3 runs (81 to 162 atoms): 71 to 189 s each on 16 vCPUs (AMD EPYC, Intel Xeon).", "r²SCAN relaxation, 8 runs (81 to 162 atoms): 77 to 427 s each on 8 vCPUs (AMD EPYC, Intel Xeon).", "r²SCAN single point, with a search for lower electronic states, in the DFT code, 2 runs (81 atoms): 254 to 318 s each on 8 vCPUs (AMD EPYC, Intel Xeon).", "r²SCAN single point, with a search for lower electronic states, in the DFT code, 3 runs (81 to 162 atoms): 159 to 849 s each on 16 vCPUs (AMD EPYC, Intel Xeon).", "PBEsol stresses of the perfect crystal, for its lattice, in the DFT code (3 atoms): 22 s on 16 vCPUs (AMD EPYC).", "PBEsol single point, with a search for lower electronic states, in the DFT code, 3 runs (81 atoms): 102 to 128 s each on 8 vCPUs (AMD EPYC).", "RPBE stresses of the perfect crystal, for its lattice, in the DFT code (3 atoms): 25 s on 16 vCPUs (AMD EPYC).", "RPBE single point, with a search for lower electronic states, in the DFT code, 3 runs (81 atoms): 109 to 335 s each on 8 vCPUs (AMD EPYC, Intel Xeon, Intel Xeon Platinum 8259CL).", "r²SCAN relaxation, in which at least one calculation stopped for want of memory, 2 runs: 530 to 548 s each on 8 vCPUs (AMD EPYC, Intel Xeon).", "r²SCAN relaxation, 4 runs (162 atoms): 278 to 611 s each on 16 vCPUs (Intel Xeon, Intel Xeon 6975P-C).", "r²SCAN single point, with a search for lower electronic states, in the DFT code, 3 runs (162 atoms): 216 to 248 s each on 32 vCPUs (AMD EPYC).", "PBEsol single point, with a search for lower electronic states, in the DFT code (162 atoms): 269 s on 16 vCPUs (Intel Xeon 6975P-C).", "PBEsol single point, with a search for lower electronic states, in the DFT code, 6 runs (81 to 432 atoms): 17 to 47 s each on one H100.", "RPBE single point, with a search for lower electronic states, in the DFT code (162 atoms): 352 s on 16 vCPUs (Intel Xeon).", "RPBE single point, with a search for lower electronic states, in the DFT code, 6 runs (81 to 432 atoms): 17 to 54 s each on one H100.", "r²SCAN single point, with a search for lower electronic states, in the DFT code, 4 runs (81 to 432 atoms): 19 to 91 s each on one H100.", "r²SCAN relaxation (432 atoms): 42 s on one H100."]}